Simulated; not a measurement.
{"formula": "Zr7Co2Rh2", "space_group": "Imm2", "property": "Bader charges", "method": {"name": "r²SCAN, with Bader's analysis of the density", "program": "our DFT code", "known_error": "In our tests on over 100 crystals, our DFT code's and VASP's mean charges of an element differed by 0.01 e in the median, and by about 0.3 e at most, in perchlorates, where our DFT code's match a calculation with all the electrons."}, "notes": ["Sites are numbered by element in the order of the structure's list, and are given only where an element's atoms differ by 0.05 e or more.", "A range is over the atoms of one site, which the magnetic order or its distortion makes unlike.", "A Bader charge is not an oxidation state: in a salt it's usually smaller, and in an alloy it also counts how the atoms share the space.", "Our own script averages the atoms' charges, and gives any maximum of the density on a bond between two like atoms of a non-metal or metalloid to those atoms.", "Electrons between the atoms, as in an electride, count as an atom's unless the density has a maximum there.", "The remaining notes are on the crystal's structure and ground state.", "r²SCAN puts the magnetic metals Cr, Fe and Co too low in energy beside many of their compounds, so one that has been made can seem unstable, most of all where that element is among its competing phases.", "r²SCAN can give a metal moments that are too large, or that the real one lacks, and can choose the wrong order."], "caution": "The crystal's structure or ground state is in some doubt; see the notes after the results.", "structure": {"cell": {"a": 3.204, "b": 14.227, "c": 9.18}, "sites": [["Zr", "2a", 0, 0, 0], ["Zr", "4d", 0, 0.1181, 0.4624], ["Zr", "4d", 0, 0.3286, 0.6585], ["Zr", "4d", 0, 0.3491, 0.2878], ["Co", "4d", 0, 0.241, 0.9708], ["Rh", "2a", 0, 0, 0.7046], ["Rh", "2b", 0, 0.5, 0.7759]], "relaxed_in": "r²SCAN", "starting_structure": "a calculated one from the Alexandria database"}, "values": {"mean_charges_e": {"Zr": 1.1, "Co": -1.97, "Rh": -1.88}, "charges_of_unlike_sites_e": {"Zr1": 0.87, "Zr2": 1.26, "Zr3": {"from": 0.95, "to": 1.02}, "Zr4": 1.17, "Co": {"from": -2.0, "to": -1.94}, "Rh1": -1.91, "Rh2": -1.86}, "mean_basin_volumes_Å3": {"Zr": 16.7, "Co": 21.0, "Rh": 25.2}}, "ground_state": {"method": "r²SCAN", "program": "our DFT code", "energy_above_hull_meV_per_atom": 113, "magnetic_order": "antiferromagnetic", "kind_of_order_is_decided_in_this_method": false}, "notes_on_the_results": {"notes": ["The remaining notes are on the crystal's structure and ground state.", "Started from a learned potential's guess instead, DFT relaxes the crystal into another form, with space group Imm2 and 19.26 Å³ per atom, which is 20 meV per atom lower, and which the energy above the hull doesn't count.", "The magnetic order is undecided, since the lowest states are too close to rank with confidence.", "In its magnetic order, a distortion shifts atoms by up to 0.04 Å, which is averaged out in the structure that is given."]}, "run_times": {"this_property": ["Our DFT code, r²SCAN single point with Bader charges (22 atoms, 320 k-points, spin-polarised): 30 min on 32 vCPUs (Intel Xeon)."]}}